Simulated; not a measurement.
{"formula": "Ti2Rh6B", "space_group": "Fm-3m", "property": "Bader charges", "method": {"name": "r²SCAN, with Bader's analysis of the density", "program": "our DFT code", "known_error": "In our tests on over 100 crystals, our DFT code's and VASP's mean charges of an element differed by 0.01 e in the median, and by about 0.3 e at most, in perchlorates, where our DFT code's match a calculation with all the electrons."}, "notes": ["A Bader charge is not an oxidation state: in a salt it's usually smaller, and in an alloy it also counts how the atoms share the space.", "Our own script averages the atoms' charges, and gives any maximum of the density on a bond between two like atoms of a non-metal or metalloid to those atoms.", "Electrons between the atoms, as in an electride, count as an atom's unless the density has a maximum there."], "structure": {"cell": {"a": 7.835}, "sites": [["Ti", "8c", 0.25, 0.25, 0.25], ["Rh", "24e", 0.2582, 0, 0], ["B", "4a", 0, 0, 0]], "relaxed_in": "r²SCAN", "starting_structure": "a calculated one from the Materials Project"}, "values": {"mean_charges_e": {"Ti": 1.59, "Rh": -0.57, "B": 0.23}, "mean_basin_volumes_Å3": {"Ti": 9.5, "Rh": 16.0, "B": 5.2}}, "ground_state": {"method": "r²SCAN", "program": "our DFT code", "energy_above_hull_meV_per_atom": 0, "magnetic_order": "none"}, "run_times": {"this_property": ["Our DFT code, r²SCAN single point with Bader charges (9 atoms, 9×9×9 k-mesh): 13 s on 4 vCPUs (AMD EPYC)."]}}